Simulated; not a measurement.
{"formula": "K2MoOCl5", "space_group": "Pnma", "property": "relaxed structure and formation energy", "method": {"name": "r²SCAN+rVV10", "program": "dft", "known_error": "On compounds with a large volume per atom in our tests, it missed measured formation enthalpies by 0.06 eV per atom and volumes by 1.7% on average."}, "notes": ["A learned potential took the relaxation's first steps, and DFT finished it. No distortion of lower symmetry was looked for, except any that an order of spins or orbitals brings, so the crystal may be unstable against one.", "The hull is built from a list of measured and predicted phases of these elements, in the same method. Most of those were relaxed by a learned potential and then loosely by DFT, which in a few left the potential's cell as it was.", "In our tests the cohesive energies of 22 transition metals missed by 0.4 eV per atom on average, and a compound carries its elements' errors in proportion.", "A label such as Cl1 counts that element's sites, in the structure's order.", "The formation energy is relative to bcc K, bcc Mo, O₂ molecules and Cl₂ molecules.", "Our list of phases has no other structure of this formula, so none was compared.", "Without a U, the gap in r²SCAN+rVV10 of a compound with moments on an open d shell can be several times too narrow.", "r²SCAN+rVV10 can choose the wrong magnetic order, or give one to a crystal that really has none."], "structure": {"cell": {"a": 13.176, "b": 9.79, "c": 6.764}, "sites": [["K", "8d", 0.143, 0.0017, 0.1768], ["Mo", "4c", 0.4052, 0.25, 0.1742], ["O", "4c", 0.5031, 0.25, 0.019], ["Cl", "4c", 0.249, 0.25, 0.4104], ["Cl", "4c", 0.2751, 0.25, 0.926], ["Cl", "4c", 0.5002, 0.25, 0.4786], ["Cl", "8d", 0.1071, 0.5058, 0.6948]], "relaxed_in": "r²SCAN+rVV10", "before_relaxation": {"source": "a measured one from the Crystallography Open Database", "space_group": "Pnma", "cell": {"a": 13.43, "b": 9.802, "c": 6.895}, "sites": [["K", "8d", 0.1433, 0.0012, 0.1782], ["Mo", "4c", 0.4032, 0.25, 0.1784], ["O", "4c", 0.499, 0.25, 0.038], ["Cl", "4c", 0.2522, 0.25, 0.4115], ["Cl", "4c", 0.2787, 0.25, 0.935], ["Cl", "4c", 0.4985, 0.25, 0.472], ["Cl", "8d", 0.1082, 0.5069, 0.6989]]}}, "values": {"formation_energy_eV_per_atom": -1.883, "energy_above_hull_meV_per_atom": 0, "cohesive_energy_eV_per_atom": 3.8, "band_gap_eV": 1.86, "gap_is_direct": false, "least_direct_gap_eV": 1.87, "density_g_per_cm3": 2.8, "volume_Å3_per_atom": 24.24, "magnetic_order": "antiferromagnetic", "kind_of_order_is_decided_in_this_method": true, "net_moment_μB_per_formula_unit": 0.0, "dimensions_of_bonding": 3, "is_polar": false, "nearest_neighbours_Å": {"Mo–O": 1.66, "Mo–Cl": 2.4, "K–Cl": 3.17}, "neighbours": {"K": "10 Cl at 3.17 to 3.54 Å", "Mo": "1 O at 1.66 Å and 5 Cl (3 at 2.40, 1 at 2.41 and 1 at 2.61 Å) [MoOCl₅ octahedron, uneven bonds, angles 82 to 98°]", "O": "1 Mo at 1.66 Å", "Cl1, Cl2, Cl3 and Cl4": "1 Mo at 2.40 to 2.61 Å and 4 K at 3.17 to 3.54 Å"}, "shortest_distances_of_other_pairs_Å": {"K–O": 3.68}, "lowest_mixture_of_other_formulas": [{"formula": "KMoOCl4", "space_group": "P2_1/c", "share_of_atoms": 0.778, "formation_energy_eV_per_atom": -1.737, "structure_is_from": "the Materials Project"}, {"formula": "KCl", "space_group": "Fm-3m", "share_of_atoms": 0.222, "formation_energy_eV_per_atom": -2.288, "structure_is_from": "the Materials Project"}], "energy_above_that_mixture_meV_per_atom": -24}, "measured": ["Measured at an unlisted temperature: a = 13.430 Å, b = 9.802 Å and c = 6.895 Å (Zhurnal Strukturnoi Khimii 17, 940, 1976; COD 1542178). The relaxed volume is 3.9% smaller. In the measured cell, the relaxed fractional coordinates put every atom within 0.15 Å of its measured place.", "Measured: volume 25.21 Å³/atom (diffraction)."], "notes_on_the_results": {"notes": ["The relaxed crystal is itself among the listed phases, one from the Materials Project, and the Materials Project or the COD lists a sample in its space group.", "The band gap is indirect, from the zone-boundary point k = (0.5, 0, 0) to the zone-boundary point k = (0, 0.5, 0.5). The least direct gap lies at the zone-boundary point k = (0.5, 0, 0). Here k is in the reciprocal axes of the conventional cell."]}, "run_times": {"relaxation_and_ground_state": ["The learned potential PET-MAD, first guess at the structure, which DFT may not use (36 atoms): 12 s on 4 vCPUs (AMD EPYC).", "r²SCAN+rVV10 single point, 19 runs (spin-polarised): from 32 s (36 atoms, 12 k-points, light settings) to 3.2 min (72 atoms, 8 k-points, light settings) on 16 vCPUs, summing to 25 min.", "r²SCAN+rVV10 single point (36 atoms, 12 k-points, light settings): 27 s on 4 vCPUs (Intel Xeon).", "r²SCAN+rVV10 relaxation (36 atoms, 12 k-points, spin-polarised, 7 steps): 4.7 min on 16 vCPUs (AMD EPYC).", "r²SCAN+rVV10 single point with band energies, 2 runs (36 atoms, 48 k-points, spin-polarised): 4.8 min (bands at 31 k-points) and 5.3 min (bands at 45 k-points) on 16 vCPUs (Intel Xeon).", "Together these used 11 vCPU-hours."]}}